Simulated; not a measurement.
{"formula": "Tm2Fe2Si2C", "space_group": "C2/m", "property": "phonon-limited electrical resistivity", "method": {"name": "An attempt at harmonic phonons and their coupling to each spin's electrons by linear response in PBEsol, without spin–orbit coupling", "program": "our DFT code", "known_error": "It leaves out magnons and disorder of the spins, and in our tests it gave 0.24 to 0.79 times the measured resistivities of seven magnets that are ordered at 300 K, and Fe's current a polarisation of 21%, against 77% measured in a film (arXiv:2412.20531), but no crystal in those tests has 4f moments."}, "notes": ["It's in PBEsol since we don't run r²SCAN's linear response on magnets.", "The remaining notes are on the crystal's structure and ground state.", "Tm is calculated as trivalent, with its 4f electrons held in the core, so their moment and levels are left out. Its PAW file is pslibrary's, regenerated with an added f projector that was set by agreement with VASP.", "r²SCAN can give a metal moments that are too large, or that the real one lacks, and can choose the wrong order."], "caution": "The crystal's structure or ground state is in some doubt; see the notes after the results.", "structure": {"cell": {"a": 10.448, "b": 3.883, "c": 6.676, "beta": 129.17}, "sites": [["Tm", "4i", 0.4416, 0, 0.1745], ["Fe", "4i", 0.2024, 0, 0.3048], ["Si", "4i", 0.1565, 0, 0.6047], ["C", "2a", 0, 0, 0]], "relaxed_in": "r²SCAN", "starting_structure": "a calculated one from the Materials Project"}, "values": {"resistivity_300K_microohm_cm": null}, "measured": ["The measured Néel temperature of its Tm atoms is 2.6 ± 0.3 K, on a polycrystal (Susilo et al., Physical Review B, 2019). The calculation holds the 4f electrons of Tm in the core, and so leaves out their moments."], "ground_state": {"method": "r²SCAN", "program": "our DFT code", "energy_above_hull_meV_per_atom": 0, "magnetic_order_without_4f_moments": "antiferromagnetic"}, "notes_on_the_results": {"notes": ["No value is given. PBEsol loses its moments, so the response would be of another state than the ground state's. Either state may be the real one.", "The remaining notes are on the crystal's structure and ground state.", "In its magnetic order, a distortion shifts atoms by up to 0.01 Å, which is averaged out in the structure that is given."]}, "run_times": {"this_property": ["Our DFT code, PBEsol single point (14 atoms, 48 k-points, spin-polarised): 13 s on 4 vCPUs (AMD EPYC).", "Our DFT code, PBEsol single point, 2 runs (14 atoms, 486 k-points): 14 s and 48 s (spin-polarised) on 16 vCPUs (AMD EPYC).", "Our DFT code, PBEsol relaxation (14 atoms, 192 k-points, 9 steps): 2.0 min on 16 vCPUs (Intel Xeon).", "Together these used 49 vCPU-minutes."]}}